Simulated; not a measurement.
{"formula": "Hg2GeSiP4", "space_group": "I-4", "property": "surface energy and band edges", "of": {"face": "(0 0 1)", "terminations": ["2 P, with HgSi at 1.31 Å beneath it as cut", "HgGe, with 2 P at 1.38 Å beneath it as cut"]}, "method": {"name": "r²SCAN on a slab", "program": "dft"}, "notes": ["The cut breaks 6.2 Ge–P (2.34 Å) and 6.2 Hg–P (2.55 Å) bonds per nm², for the two new faces together.", "The slab's two sides differ, so its energy and stress are their means, and any pair of numbers is in the order of the terminations.", "The slab is bare and stoichiometric. A learned potential (PET-OMat) chose its cut.", "The values leave out spin–orbit coupling."], "caution": "Some of these results are doubtful; see the notes after them.", "values": {"mean_surface_energy_J_per_m2": null, "ionisation_energy_eV": null, "electron_affinity_eV": null}, "structure": {"cell": {"a": 5.691, "c": 10.748}, "sites": [["Hg", "2a", 0, 0, 0], ["Hg", "2c", 0, 0.5, 0.25], ["Ge", "2b", 0, 0, 0.5], ["Si", "2d", 0, 0.5, 0.75], ["P", "8g", 0.2124, 0.2562, 0.628]], "relaxed_in": "r²SCAN", "starting_structure": "a calculated one from the Open Quantum Materials Database", "slab": {"atoms": 64, "thickness_A": 21.5, "surface_cell": {"a": 8.05, "b": 8.05, "gamma": 90.0}}}, "ground_state": {"method": "r²SCAN", "program": "dft", "energy_above_hull_meV_per_atom": 4, "magnetic_order": "none"}, "notes_on_the_results": {"notes": ["As cut, the slab has an electric field inside, from a polar cut or from charge that passes between its sides, and it wasn't relaxed. Another termination of this face needn't have one. Such a field tilts a slab's levels, and makes its energy depend on its thickness. So its figures are unreliable, and none is given as a value.", "The remaining notes are on the crystal's structure and ground state.", "Without spin–orbit coupling, a narrow gap in r²SCAN of a compound of Sb, Te, Hg or Tl can be too wide as well as too narrow."], "on_the_method": {"known_error": "None applies, since it gives no value."}}, "run_times": {"this_property": ["The learned potential PET-OMat, first guess at the structure, which DFT may not use (8 atoms): 7 s on 4 vCPUs (Intel Xeon).", "The learned potential PET-OMat, screening and relaxations of candidate slabs, 4 runs (at most 128 atoms): from 80 s (1 face) to 6.0 min (14 faces) on 16 vCPUs, summing to 11 min.", "r²SCAN single point, 26 runs: from 12 s (24 atoms, 25 k-points, cell with vacuum) to 5.1 min (96 atoms, 30 k-points, cell with vacuum) on 16 vCPUs (AMD EPYC), summing to 28 min.", "r²SCAN single point, 3 runs: from 19 s (8 atoms, 225 k-points) to 27 s (24 atoms, 9 k-points, cell with vacuum) on 4 vCPUs (AMD EPYC), summing to 67 s.", "r²SCAN single point (16 atoms, 702 k-points): 94 s on 16 vCPUs (AMD EPYC).", "r²SCAN single point, 2 runs: 13 s (8 atoms, 175 k-points) and 26 s (16 atoms, 108 k-points) on 4 vCPUs.", "r²SCAN relaxation in a fixed cell, 4 runs (cell with vacuum): from 31 s (24 atoms, 16 k-points, 7 steps) to 67 s (64 atoms, 8 k-points, 7 steps) on 16 vCPUs (AMD EPYC), summing to 3.2 min.", "r²SCAN single point with band energies, 2 runs (cell with vacuum): 52 s (40 atoms, 25 k-points, bands at 20 k-points) and 2.0 min (64 atoms, 15 k-points, bands at 22 k-points) on 16 vCPUs (AMD EPYC).", "r²SCAN single point with band energies (8 atoms, 5×5×5 k-mesh, bands at 1 k-point): 10 s on 4 vCPUs (AMD EPYC).", "HSE06 single point with band energies (8 atoms, 5×5×5 k-mesh, bands at 2 k-points): 23 s on 16 vCPUs (AMD EPYC).", "HSE06 single point, 2 runs (cell with vacuum): 48 s (24 atoms, 9 k-points) and 2.3 min (48 atoms, 6 k-points) on 16 vCPUs (AMD EPYC).", "Together these used 13 vCPU-hours.", "These runs were for 7 cuts of its faces together."]}}